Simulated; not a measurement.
{"formula": "Ca2LaAu3", "space_group": "Cmmm", "property": "Bader charges", "method": {"name": "r²SCAN, with Bader's analysis of the density", "program": "our DFT code", "known_error": "In our tests on over 100 crystals, our DFT code's and VASP's mean charges of an element differed by 0.01 e in the median, and by about 0.3 e at most, in perchlorates, where our DFT code's match a calculation with all the electrons."}, "notes": ["A Bader charge is not an oxidation state: in a salt it's usually smaller, and in an alloy it also counts how the atoms share the space.", "Our own script averages the atoms' charges, and gives any maximum of the density on a bond between two like atoms of a non-metal or metalloid to those atoms.", "Electrons between the atoms, as in an electride, count as an atom's unless the density has a maximum there.", "The values leave out spin–orbit coupling."], "structure": {"cell": {"a": 5.185, "b": 15.549, "c": 3.665}, "sites": [["Ca", "4i", 0, 0.3298, 0], ["La", "2a", 0, 0, 0], ["Au", "2c", 0.5, 0, 0.5], ["Au", "4j", 0, 0.1661, 0.5]], "relaxed_in": "r²SCAN", "starting_structure": "a calculated one from the Alexandria database"}, "values": {"mean_charges_e": {"Ca": 1.4, "La": 1.48, "Au": -1.42}, "mean_basin_volumes_Å3": {"Ca": 14.1, "La": 21.9, "Au": 32.6}}, "ground_state": {"method": "r²SCAN", "program": "our DFT code", "energy_above_hull_meV_per_atom": 36, "magnetic_order": "none"}, "run_times": {"this_property": ["Our DFT code, r²SCAN single point with Bader charges (6 atoms, 640 k-points): 31 s on 4 vCPUs (AMD EPYC)."]}}